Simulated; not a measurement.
{"material": "amorphous SiO₂/largely crystalline HfO₂ with an oxide layer of 50% Tc and 50% Yb", "family": "dipole layers between amorphous silica and largely crystalline hafnia", "design": {"dopant": "Tc", "codopant": "Yb", "share": 50}, "added_cations_1e14_per_cm2": {"Tc": 3.63, "Yb": 3.63}, "method": "Learned potentials made this structure. NEP89 quenched the two films, and PET-MAD relaxed them, and then, with every mass set to 25 u, melted the middle of the stack at 5000 K, held it at 3200 K for 4.5 ps, cooled it to 1400 K in 9 ps and then to 100 K, and relaxed it. r²SCAN in VASP at 420 eV (PAW, Γ point, dipole correction) then relaxed it for up to 12 steps, towards 0.12 eV/Å. Atoms tagged 0 stayed where the potentials put them, and those tagged 2 moved as one body. A threshold shift is the vacuum step of a blank, which is the same stack with a layer of HfO₂, less this stack's. The learned potential is poor for open 4f shells, so it melted Lu in place of Yb, and only the DFT relaxation tells the two apart. There Yb is trivalent, with its 4f electrons held in the core, so their levels are left out of the gap. In trials with Tc alone, no chain of bonds joined the silica to the hafnia in 8 of 11 cells. The shift of such a cell is that of two separate faces with the oxide between them, and not of a bonded gate stack. Our DFT code has no PAW file of Eu, Gd or Yb with 4f in the core, so VASP calculated these cells. The undoped ones are our DFT code's.", "check_against_measurements": "This method missed its check: for six elements, differences between mean shifts were 0.32 V off, where 0.25 was allowed and predicting no change gives 0.44. That supports a large change's direction, and not its size. The other quantities are unchecked. No measured shift was compared for Tc. No measured shift was compared for Yb.", "limits": "There is no silicon channel, gate metal or fixed charge, and the layer was put at the interface by hand. The potentials have no explicit long-range electrostatics. PET-MAD's energies favour large dipoles more than r²SCAN's do, so it probably exaggerates differences between layers. The slab's free faces can set its gap. The melt's height is fixed by an assumed volume for each oxide, which the added thickness mostly repeats.", "note": "This is one small glass. Its step scatters from glass to glass by 0.6 to 1.2 V, depending on the layer, so only the mean of many is a prediction. A state's shares are of its weight inside VASP's PAW spheres, and another division would give other shares.", "zero_of_the_shifts": "The blank only adds HfO₂ to HfO₂, which should shift nothing, yet its vacuum step lies 0.26 ± 0.05 V from that of the stack with no layer, for an unknown cause. So the zero of these shifts is unsure by about that much, and those from the blank were mostly more negative than the measured ones.", "r2SCAN": {"vacuum_step_hafnia_less_silica_eV": -1.457, "slab_gap_eV": 1.404, "highest_filled_state_shares": {"O": 0.91, "Si": 0.0, "Hf": 0.08, "Tc": 0.01, "Yb": 0.0}, "lowest_empty_state_shares": {"O": 0.35, "Si": 0.0, "Hf": 0.02, "Tc": 0.59, "Yb": 0.05}, "threshold_shift_V": -0.151, "largest_force_left_eV_per_angstrom": 0.319, "dopants": {"Tc": {"effective_coordination_number": 4.19, "oxygen_bond_angstrom": 1.751, "share_of_its_oxygens_on_Si": 0.0, "share_of_its_oxygens_on_Hf": 0.37}, "Yb": {"effective_coordination_number": 4.86, "oxygen_bond_angstrom": 2.165, "share_of_its_oxygens_on_Si": 0.29, "share_of_its_oxygens_on_Hf": 0.24}}, "Si_O_Si_bridges": 46, "oxygens_on_one_Si": 4, "O_O_bonds": 0}, "structure_from_the_learned_potentials": {"cell_angstrom": [10.5, 10.5, 31.0], "elements": "O O O Si O Si O Si O O O Si Si O Si O Si O O Si O O O Si Si O O O Si Si O Si O Si O Si O Si O Si O O Si O Si O O O O Si O O O O O O O O O O Si O Si O Si O O O O O Si O Hf Hf O Hf O O O O O O Hf O Hf Hf O Hf O Hf O O O O O Hf Hf Hf O O Hf O Hf O O O O Hf Hf O O O Hf O O O Hf O O Hf O O O Hf O O O O O O Hf O Hf O O O Hf O O Hf O O Hf O Tc O O O O Tc Yb O O O O O O O O O O O O Yb Tc Tc O O O O Yb Yb", "tags": "1110100110100011111010010000001110010101011001001011010100111100100011102221121221221211112211121112121211212121221211222122212121112122121212211111111111111111111111111111", "positions_angstrom": [[2.651, 5.801, 10.091], [0.727, 6.578, 14.09], [4.606, 0.191, 9.99], [3.048, 6.274, 8.628], [5.77, 6.102, 10.222], [3.704, 4.766, 6.163], [3.866, 1.414, 7.674], [5.65, 9.879, 10.955], [8.671, 8.599, 12.316], [5.513, 8.206, 5.548], [0.777, 9.446, 12.376], [8.765, 9.824, 6.481], [5.03, 0.634, 8.49], [2.208, 0.648, 5.725], [1.588, 8.399, 11.414], [3.627, 8.197, 14.486], [5.648, 7.346, 9.188], [0.611, 7.104, 11.404], [8.565, 1.652, 9.972], [8.962, 6.721, 6.672], [4.29, 4.491, 11.681], [8.94, 5.704, 7.952], [10.147, 10.12, 5.637], [2.753, 4.594, 11.155], [7.987, 1.631, 8.468], [7.657, 6.452, 5.702], [0.04, 3.918, 9.109], [5.44, 9.821, 7.599], [5.764, 9.775, 5.992], [8.961, 4.293, 8.749], [5.132, 9.296, 12.46], [4.177, 8.047, 13.001], [1.025, 1.302, 9.266], [3.611, 1.467, 6.073], [2.461, 5.691, 5.56], [5.485, 5.597, 11.739], [8.666, 0.412, 7.671], [9.072, 1.878, 11.486], [1.766, 6.825, 7.807], [0.847, 10.189, 9.289], [6.324, 6.992, 7.746], [8.229, 4.514, 10.171], [0.498, 5.987, 12.623], [6.371, 1.542, 8.541], [6.106, 6.777, 6.14], [9.204, 0.539, 12.411], [8.414, 3.063, 7.819], [5.112, 5.533, 5.737], [9.969, 9.803, 10.13], [1.471, 6.856, 6.198], [6.173, 8.629, 10.035], [1.907, 9.214, 10.047], [4.819, 0.511, 5.397], [1.695, 4.899, 12.329], [8.879, 8.308, 7.077], [6.873, 5.077, 12.347], [3.632, 4.993, 7.784], [3.628, 3.132, 5.751], [3.006, 7.944, 11.942], [0.062, 2.492, 11.35], [9.771, 9.607, 11.759], [5.086, 6.737, 12.81], [1.202, 9.896, 6.143], [1.726, 8.403, 5.664], [8.271, 4.513, 11.806], [1.096, 9.805, 7.748], [4.09, 7.516, 8.827], [7.354, 10.024, 5.664], [8.218, 2.958, 12.307], [2.342, 3.252, 10.349], [0.855, 2.76, 9.962], [10.402, 6.494, 5.93], [4.093, 9.423, 25.169], [9.35, 9.418, 25.182], [5.24, 0.67, 25.603], [2.894, 9.554, 21.478], [1.58, 4.3, 22.001], [0.314, 2.418, 23.785], [1.596, 0.692, 21.895], [5.565, 5.922, 23.784], [5.236, 4.172, 25.599], [5.328, 4.636, 18.382], [4.089, 5.919, 25.169], [8.096, 2.418, 23.598], [5.66, 0.465, 20.187], [1.431, 0.67, 24.067], [6.394, 2.421, 20.112], [0.447, 7.761, 19.589], [4.236, 4.051, 22.017], [5.523, 4.3, 20.469], [0.316, 9.42, 23.786], [8.091, 5.921, 23.598], [1.695, 9.456, 19.901], [7.002, 4.176, 21.959], [2.139, 6.501, 19.66], [1.426, 7.668, 24.063], [3.613, 5.796, 18.462], [2.758, 2.708, 21.375], [3.347, 4.08, 19.816], [2.8, 0.674, 25.542], [0.262, 0.647, 20.253], [10.493, 7.664, 25.597], [2.836, 5.78, 21.505], [5.235, 7.67, 25.6], [5.205, 0.021, 15.886], [6.809, 0.581, 21.885], [8.054, 0.67, 25.56], [5.984, 7.644, 20.004], [4.09, 2.419, 25.171], [9.356, 0.634, 21.741], [2.839, 5.916, 23.58], [4.06, 0.529, 18.488], [1.427, 4.168, 24.064], [2.845, 9.431, 23.582], [10.013, 5.673, 19.843], [5.571, 9.423, 23.79], [8.101, 2.309, 21.408], [7.005, 7.643, 21.906], [2.796, 4.171, 25.538], [9.348, 2.415, 25.181], [0.311, 5.917, 23.781], [9.39, 3.932, 21.258], [8.05, 7.67, 25.555], [6.681, 4.17, 24.08], [10.493, 4.167, 25.599], [7.819, 0.518, 15.292], [2.843, 2.418, 23.581], [6.82, 8.37, 14.989], [2.797, 7.672, 25.532], [4.657, 9.09, 20.704], [8.398, 9.298, 21.428], [7.136, 5.86, 19.932], [9.345, 5.916, 25.18], [4.624, 6.244, 20.632], [8.05, 4.169, 25.554], [8.1, 9.428, 23.599], [8.472, 5.84, 21.452], [10.497, 0.667, 25.602], [2.019, 7.687, 21.95], [6.685, 0.671, 24.084], [1.178, 0.858, 18.146], [5.57, 2.42, 23.791], [6.68, 7.671, 24.081], [9.416, 8.329, 15.421], [8.064, 7.468, 16.031], [1.032, 2.592, 20.176], [6.782, 0.301, 11.557], [6.278, 6.235, 16.107], [8.804, 3.967, 18.244], [6.539, 0.986, 16.356], [4.843, 7.746, 16.166], [6.336, 2.707, 16.176], [3.977, 1.03, 21.122], [8.703, 5.848, 16.088], [0.938, 4.204, 18.308], [7.025, 9.396, 19.904], [9.684, 9.478, 19.78], [6.822, 0.676, 18.007], [0.429, 7.597, 17.688], [2.907, 1.601, 16.216], [2.569, 9.369, 16.693], [9.538, 5.285, 12.414], [9.551, 7.572, 21.377], [1.425, 7.482, 15.82], [2.686, 0.45, 17.411], [10.162, 3.878, 19.355], [9.265, 2.053, 19.648], [7.796, 7.966, 17.632], [3.091, 6.376, 16.637], [4.862, 7.472, 18.317], [6.988, 4.605, 17.142], [7.379, 9.83, 13.323]]}, "structure_after_r2SCAN": {"cell_angstrom": [10.5, 10.5, 31.0], "elements": "O O O Si O Si O Si O O O Si Si O Si O Si O O Si O O O Si Si O O O Si Si O Si O Si O Si O Si O Si O O Si O Si O O O O Si O O O O O O O O O O Si O Si O Si O O O O O Si O Hf Hf O Hf O O O O O O Hf O Hf Hf O Hf O Hf O O O O O Hf Hf Hf O O Hf O Hf O O O O Hf Hf O O O Hf O O O Hf O O Hf O O O Hf O O O O O O Hf O Hf O O O Hf O O Hf O O Hf O Tc O O O O Tc Yb O O O O O O O O O O O O Yb Tc Tc O O O O Yb Yb", "tags": "1110100110100011111010010000001110010101011001001011010100111100100011102221121221221211112211121112121211212121221211222122212121112122121212211111111111111111111111111111", "positions_angstrom": [[2.614, 5.781, 10.069], [0.611, 6.717, 13.976], [4.577, 0.21, 9.977], [3.048, 6.274, 8.628], [5.752, 6.162, 10.276], [3.704, 4.766, 6.163], [3.866, 1.414, 7.674], [5.631, 9.908, 10.93], [8.589, 8.607, 12.194], [5.513, 8.206, 5.548], [0.744, 9.337, 12.337], [8.765, 9.824, 6.481], [5.03, 0.634, 8.49], [2.208, 0.648, 5.725], [1.541, 8.313, 11.328], [3.413, 8.36, 14.306], [5.656, 7.372, 9.187], [0.51, 7.056, 11.273], [8.566, 1.633, 9.971], [8.962, 6.721, 6.672], [4.229, 4.587, 11.762], [8.94, 5.704, 7.952], [10.147, 10.12, 5.637], [2.711, 4.623, 11.181], [7.987, 1.631, 8.468], [7.657, 6.452, 5.702], [0.04, 3.918, 9.109], [5.44, 9.821, 7.599], [5.764, 9.775, 5.992], [8.961, 4.293, 8.749], [4.973, 9.34, 12.341], [4.085, 8.086, 12.876], [1.045, 1.309, 9.288], [3.611, 1.467, 6.073], [2.461, 5.691, 5.56], [5.456, 5.656, 11.788], [8.666, 0.412, 7.671], [9.067, 1.869, 11.479], [1.766, 6.825, 7.807], [0.866, 10.198, 9.275], [6.324, 6.992, 7.746], [8.202, 4.49, 10.167], [0.402, 6.006, 12.555], [6.371, 1.542, 8.541], [6.106, 6.777, 6.14], [9.256, 0.516, 12.371], [8.414, 3.063, 7.819], [5.112, 5.533, 5.737], [9.982, 9.793, 10.082], [1.471, 6.856, 6.198], [6.184, 8.675, 10.0], [1.916, 9.208, 10.033], [4.819, 0.511, 5.397], [1.622, 4.932, 12.329], [8.879, 8.308, 7.077], [6.822, 5.051, 12.368], [3.632, 4.993, 7.784], [3.628, 3.132, 5.751], [2.934, 7.748, 11.838], [0.042, 2.519, 11.354], [9.75, 9.565, 11.692], [5.092, 6.82, 12.87], [1.202, 9.896, 6.143], [1.726, 8.403, 5.664], [8.211, 4.483, 11.798], [1.096, 9.805, 7.748], [4.09, 7.516, 8.827], [7.354, 10.024, 5.664], [8.184, 2.928, 12.304], [2.335, 3.254, 10.407], [0.856, 2.768, 9.974], [10.402, 6.494, 5.93], [4.16, 9.823, 24.812], [9.417, 9.818, 24.824], [5.307, 1.07, 25.246], [2.948, 9.958, 21.135], [1.654, 4.688, 21.656], [0.381, 2.818, 23.427], [1.646, 1.077, 21.55], [5.632, 6.322, 23.427], [5.303, 4.572, 25.241], [5.376, 5.0, 18.087], [4.156, 6.319, 24.811], [8.163, 2.818, 23.241], [5.712, 0.864, 19.871], [1.498, 1.07, 23.709], [6.461, 2.808, 19.793], [0.514, 8.164, 19.278], [4.296, 4.416, 21.684], [5.58, 4.68, 20.153], [0.384, 9.819, 23.428], [8.158, 6.321, 23.24], [1.76, 9.845, 19.567], [7.056, 4.588, 21.614], [2.202, 6.888, 19.353], [1.493, 8.068, 23.705], [3.642, 6.126, 18.183], [2.821, 3.096, 21.043], [3.404, 4.448, 19.508], [2.867, 1.074, 25.184], [0.309, 1.028, 19.925], [10.56, 8.064, 25.239], [2.904, 6.174, 21.181], [5.302, 8.07, 25.242], [5.155, 0.712, 15.448], [6.865, 0.978, 21.544], [8.121, 1.07, 25.202], [6.027, 8.038, 19.692], [4.157, 2.819, 24.814], [9.402, 1.027, 21.401], [2.906, 6.316, 23.222], [4.007, 1.05, 18.135], [1.494, 4.568, 23.706], [2.912, 9.83, 23.224], [10.114, 6.046, 19.548], [5.638, 9.822, 23.432], [8.162, 2.704, 21.072], [7.053, 8.031, 21.557], [2.863, 4.571, 25.18], [9.415, 2.815, 24.823], [0.378, 6.317, 23.423], [9.421, 4.323, 20.938], [8.118, 8.07, 25.197], [6.748, 4.57, 23.723], [10.56, 4.566, 25.241], [7.86, 0.953, 15.073], [2.91, 2.817, 23.223], [6.53, 8.88, 15.004], [2.864, 8.072, 25.174], [4.699, 9.495, 20.342], [8.445, 9.698, 21.085], [7.204, 6.257, 19.566], [9.412, 6.316, 24.822], [4.702, 6.611, 20.342], [8.117, 4.569, 25.197], [8.167, 9.827, 23.241], [8.522, 6.231, 21.101], [10.564, 1.067, 25.244], [2.076, 8.088, 21.607], [6.752, 1.071, 23.726], [1.131, 1.148, 17.79], [5.637, 2.82, 23.433], [6.747, 8.071, 23.724], [9.04, 8.797, 14.978], [7.928, 7.841, 15.883], [1.105, 2.964, 19.823], [6.749, 0.33, 11.562], [6.312, 6.676, 15.91], [8.873, 4.337, 17.961], [6.547, 1.469, 16.034], [4.731, 8.151, 15.959], [6.444, 3.198, 15.906], [4.028, 1.414, 20.79], [8.705, 6.286, 15.94], [0.974, 4.593, 17.95], [7.061, 9.797, 19.59], [9.746, 9.864, 19.476], [6.73, 1.055, 17.68], [0.471, 8.021, 17.384], [2.757, 1.833, 15.785], [2.72, 9.641, 16.486], [9.464, 5.263, 12.421], [9.583, 7.959, 21.033], [1.485, 7.717, 15.539], [2.653, 0.785, 17.079], [10.244, 4.255, 19.048], [9.332, 2.437, 19.342], [7.871, 8.398, 17.479], [3.113, 6.643, 16.374], [4.861, 7.818, 18.046], [7.086, 5.014, 16.933], [7.452, 9.928, 13.319]]}, "run_times": ["melt and quench of 2 cells with the learned potential PET-MAD, 64 runs (172 atoms): 3,918 to 6,129 s each on 4 vCPUs (AMD EPYC).", "r²SCAN relaxation in VASP, 125 runs (172 atoms): 1,512 to 23,569 s each on 16 vCPUs (AMD EPYC, Intel Xeon).", "HSE06 single point in VASP, 4 runs (172 atoms): 1,584 to 2,868 s each on 16 vCPUs (AMD EPYC).", "r²SCAN relaxation in VASP, with no result as it passed its time limit, 2 runs: 24,004 s each on 16 vCPUs (AMD EPYC)."]}